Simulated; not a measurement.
{"step": "SiCl2F2* → SiClF2* + Cl*", "face": "Mo₅Si₃(110)", "about": "Part of a network of reactions for the thermal atomic layer deposition of Mo5Si3 on itself. The slab was cut from the crystal at rev-vdW-DF2's lattice (a = 9.661, c = 4.905 Å), and is 6.8 Å thick, with its lowest 39% of atoms held and Si outermost. In rev-vdW-DF2 it had the lowest surface energy of 18 endings of 3 low-index faces that aren't polar, each in its smallest cell, at chemical potentials midway between those of the film's equilibria with its two neighbouring solids. In rev-vdW-DF2's tests of this slab with Cl, CO and an adatom, a finer k-mesh than the energies' moved an energy of adsorption by up to 0.01 eV (0.7%), a wider cell (where the site was the same) by 0.010 eV (0.5%), and more held layers by 0.11 eV (5.8%), where the percentages are of those energies' mean size.", "method": "Plane-wave PAW DFT in our DFT code. rev-vdW-DF2 made the structures and vibrations, from starts that learned potentials proposed, and r²SCAN+rVV10, optB88-vdW and RPBE are single points on those structures. optB88-vdW is close kin to rev-vdW-DF2, so their agreement shows little, and RPBE has no dispersion, so it binds large fragments too weakly. A star marks what is adsorbed. Each fragment is alone in its cell on a clean face, where a film that grows is crowded and rough. Energies are electronic, with no zero-point energy unless they say so. The slab is Mo30Si24, with its lowest 21 atoms held, in a cell of 1.01 nm² by 25 Å, with a dipole correction. Its k-mesh is 2×2 shifted for structures and 3×3 for energies, which are extrapolated from a Gaussian smearing of 0.2 eV. Each energy had a search for lower electronic states. rev-vdW-DF2's also tested for a magnet, and the other methods have spin only where it found one. Wavenumbers are with the slab held still, so by the reduced mass the stretch of a bond to one of its atoms is too low, by up to about half where that atom is much the lighter. Reactants and products are each at their lowest found, and apart, from runs that aren't among those timed here. For a metal complex that any cycle doses, a whole silane, H2, O2, O3 and N2O, that is only among the forms in which it lands from the gas. Free molecules and solids were relaxed in rev-vdW-DF2 too, in cells and meshes of their own, and each method has one cutoff for them and the slab. Atoms count as bonded within 1.22 times the sum of their covalent radii plus 0.1 Å, and hollows of different stacking aren't told apart.", "search": "The learned potential PET-MAD began 18 scans and 40 guesses with the bonds half made, and refined the lowest, which it also tried at 24 other places. Another learned potential climbed from 32 copies of the lowest tops. DFT tried 3 of the lowest paths, and a lower one may exist. Moves between sites and conformers are taken to be faster than the step. One calculator jumped between all these structures, which is the likely cause of any warning on its trajectory's energy.", "known_errors": ["Against 15 barriers of small molecules on Ru, Rh, Ir and NiAl, derived from measurements (three are those of functionals that match molecular beams, one of them RPBE), the mean absolute error was 0.41 eV (46% of the mean size) in rev-vdW-DF2, 0.50 (55%) in r²SCAN+rVV10, 0.35 (39%) in optB88-vdW and 0.16 (18%) in RPBE. On average rev-vdW-DF2 put the 7 from the gas 0.56 eV (77%) too low, the 5 splittings on the surface 0.29 eV (31%) too low and the 3 recombinations 0.28 eV (22%) too high. In rev-vdW-DF2, 29 differences between them of over 0.2 eV (0.87 on average) were 58% off, and 86% had the right sign. So rev-vdW-DF2 missed our pass mark (0.2 eV and 25%, with differences under 50% off and 85% right in sign). RPBE met it. Trends between faces are barely tested. No measured case had a halogen, a precursor or a large ligand, or was on Mo or a silicide.", "A random 162 steps were searched again on PET-MAD alone, about three times as hard and from another seed. In rev-vdW-DF2 its top was over 0.1 eV lower (about 14% of a typical barrier) in 24, and that much higher in 11. Only 10 of the lower ones were converged saddles that lead to the products, and those were at most 0.5 eV lower.", "As a test of the program alone, VASP made r²SCAN+rVV10 single points on the same structures for 1099 steps of smaller fragments without spin. Its barriers differed from our DFT code's by a mean 0.004 eV (0.6% of their mean size), and by at most 0.03."], "outcome": "The top is a saddle that was converged on DFT's forces, with a negative curvature along its mode. DFT relaxations from its two sides gave the structures before and after it. Those could stop at 0.05 eV/Å, so either may be a shelf and no true minimum.", "top_above_the_reactants_eV": {"rev-vdW-DF2": 0.49, "r²SCAN+rVV10": 0.57, "optB88-vdW": 0.54, "RPBE": 0.79, "range": "0.30 eV, 50% of their mean size (0.08 eV without RPBE)"}, "top_above_the_free_molecule_eV": {"rev-vdW-DF2": 0.15, "r²SCAN+rVV10": 0.2, "optB88-vdW": 0.1, "RPBE": 0.96, "range": "0.86 eV, 244% of their mean size (0.10 eV without RPBE)", "signs": "agree"}, "reaction_energy_eV": {"rev-vdW-DF2": -1.45, "r²SCAN+rVV10": -1.41, "optB88-vdW": -1.38, "RPBE": -0.82, "range": "0.63 eV, 50% of their mean size (0.07 eV without RPBE)", "signs": "agree"}, "rates": {"about": "By transition-state theory, at kT/h over the highest in free energy of the top and the two sides, with no tunnelling, diffusion or count of equivalent paths. Where two fragments meet, a constant is per site, and is to be multiplied by both coverages. The adsorbate's atoms vibrate harmonically on a rigid slab, with imaginary modes and those under 50 cm⁻¹ raised to that, which understates the entropy of what is loosely bound.", "°C": [200, 300, 400], "forward": {"rev-vdW-DF2_zero_point_change_to_the_top_eV": -0.02, "rev-vdW-DF2_prefactor_over_the_top_at_300_°C_per_s": "7.7e+11", "log10_rate_constant_per_s": {"rev-vdW-DF2": [6.9, 7.8, 8.4], "r²SCAN+rVV10": [6.0, 7.1, 7.8], "optB88-vdW": [6.3, 7.3, 8.0], "RPBE": [3.7, 5.2, 6.2], "range": [3.2, 2.6, 2.2], "range_without_RPBE": [0.9, 0.7, 0.6]}}, "backward": {"rev-vdW-DF2_zero_point_change_to_the_top_eV": 0.0, "rev-vdW-DF2_prefactor_over_the_top_at_300_°C_per_s": "8.2e+12", "log10_rate_constant_per_s": {"rev-vdW-DF2": [-7.7, -4.1, -1.6], "r²SCAN+rVV10": [-8.1, -4.4, -1.9], "optB88-vdW": [-7.6, -4.0, -1.5], "RPBE": [-4.2, -1.2, 0.9], "range": [3.9, 3.2, 2.8], "range_without_RPBE": [0.5, 0.4, 0.4]}}, "from_the_gas": {"about": "Of an ideal gas that is trapped at every collision, and then either leaves or takes this step, on 15 sites a nm².", "collisions_per_site_and_s_at_10_Pa": [6900.0, 6300.0, 5800.0], "log10_chance_per_collision": {"rev-vdW-DF2": [-6.2, -5.7, -5.4], "r²SCAN+rVV10": [-6.7, -6.1, -5.7], "optB88-vdW": [-5.6, -5.3, -5.0], "RPBE": [-14.8, -12.8, -11.4], "range": [9.2, 7.5, 6.4], "range_without_RPBE": [1.1, 0.8, 0.7]}}}, "in_rev-vdW-DF2": {"apart": {"SiCl2F2*": "no bond to the slab", "Cl*": "Cl to 2 Mo", "SiClF2*": "Si to 1 Mo; Cl to 1 Mo"}, "along_the_path": {"before": {"eV_against_the_top_on_the_structures_mesh": -0.45, "parting_Si2–Cl5_Å": 2.02, "bonded": "no bond to the slab"}, "top": {"eV_against_the_top_on_the_structures_mesh": 0.0, "parting_Si2–Cl5_Å": 2.18, "bonded": "Cl to 1 Mo"}, "after": {"eV_against_the_top_on_the_structures_mesh": -1.51, "parting_Si2–Cl5_Å": 4.06, "bonded": "Si to 1 Si; Cl to 2 Mo"}}, "at_the_top": {"bonds_to_the_slab_Å": {"Cl5–Mo(s)": [2.6]}, "own_bonds_Å": {"F1–Si2": 1.6, "Si2–F3": 1.6, "Si2–Cl4": 2.06, "Si2–Cl5": 2.18}, "bader_charge_e": -0.25, "bader_charges_e": {"F1": -0.86, "Si2": 2.86, "F3": -0.84, "Cl4": -0.72, "Cl5": -0.7}, "work_function_eV": {"clean": 4.92, "with_it": 5.3}, "d_band_centre_of_the_bonded_atoms_when_clean_eV": -0.32, "largest_move_of_a_slab_atom_Å": 0.13, "wavenumbers_cm-1": "81i 26 41 58 82 89 152 181 213 282 301 386 536 819 870", "structure_Å": "F1 0.00 0.00 2.72; Si2 -1.14 1.12 2.81; F3 -0.75 1.84 4.18; Cl4 -3.04 0.46 3.26; Cl5 -0.74 2.90 1.63; Mo(s) -1.19 2.47 -0.89"}}, "notes": ["SiCl2F2* is taken as it lands from the gas, with no full bond from its Si to the slab. A form with one may be much lower, and may be the one in which it lands on another face.", "In RPBE the reactant lies above the free molecule at this structure, so that method's rates here mean little."], "run_times": ["a search for a fragment's poses with the learned potential PET-MAD (59 atoms): 742 s on 16 vCPUs (Intel Xeon).", "a search for a step's saddles with the learned potential PET-MAD (59 atoms): 1,839 s on 16 vCPUs (AMD EPYC).", "rev-vdW-DF2 search for a saddle and its ends in our DFT code, with the learned potential PET-MAD choosing the steps, 2 runs (59 atoms): 836 to 1,515 s each on 16 vCPUs (Intel Xeon).", "rev-vdW-DF2 relaxation of a slab in our DFT code (54 atoms): 20 s on 16 vCPUs (AMD EPYC).", "rev-vdW-DF2 single point on a slab in our DFT code, with a search for lower electronic states, 3 runs (54 to 59 atoms): 17 to 198 s each on 16 vCPUs (AMD EPYC, Intel Xeon).", "r²SCAN+rVV10 single point on a slab in our DFT code, with a search for lower electronic states, 2 runs (54 to 59 atoms): 51 to 162 s each on 16 vCPUs (AMD EPYC, Intel Xeon).", "optB88-vdW single point on a slab in our DFT code, with a search for lower electronic states, 2 runs (54 to 59 atoms): 41 to 93 s each on 16 vCPUs (Intel Xeon).", "RPBE single point on a slab in our DFT code, with a search for lower electronic states, 2 runs (54 to 59 atoms): 41 to 57 s each on 16 vCPUs (Intel Xeon).", "searches for saddles and their ends with a learned potential, and not DFT (59 atoms): 22 s on one shared H100.", "rev-vdW-DF2 force constants of an adsorbate by finite differences in our DFT code (59 atoms): 221 s on 16 vCPUs (AMD EPYC)."]}